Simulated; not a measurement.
{"formula": "GeO2", "space_group": "P4_2/mnm", "property": "a dopant's or impurity's charge states, levels and formation energy", "of": {"defect": "Er on Ge's site"}, "series": ["Guests on Ge's site in GeO2 (P4_2/mnm)", "Er on Ge's site in different crystals"], "results": {"r²SCAN": {"method": {"name": "r²SCAN supercell at one k-point, searched from several starting structures in PBEsol, corrected for its size, and set against HSE06's band edges, with the energies of the states that are stable or nearly so from a larger supercell of 234 atoms, with the 4f electrons of Er held in the core, as many as Er³⁺ has", "program": "VASP 6.6.1 for the supercells and the alignment of the band edges, and our DFT code for the host's permittivities, gap in HSE06 and competing phases, with our own scripts for the search, the relaxations and the size correction", "known_error": "As it's run here, 23 levels of single acceptors were 0.20 eV from measured ones on average, or 48% of their mean depth, and mostly too deep. It gave no value for 1 more, which may be the harder ones. The tests of the method as it's run here weren't blind: the calculation, and our rules for which values count, were refined after results on those cases had been seen, though nothing was fitted to them. With earlier builds and no larger supercell, a blind test missed our pass mark on 15 acceptors, whose depths were 0.20 eV from measured ones on average (75% of the mean depth), and mostly too large. Any level at which the 4f shell of Er gains or loses an electron is missing, and so is any charge that needs one. Localised holes have come out as much as 0.8 eV too deep, which for Zn in Ga₂O₃ was 108% of the measured depth. Formation energies were checked only for 8 interstitial 3d metals in Si, and were 0.43 eV (16%) from measured ones on average, and mostly too low.", "formation_energies": "They are VASP's, all raised by 0.28 eV, which is our DFT code's difference from it on single points at a charge of −1, each with its own elements. That is because VASP's PAW files here are lighter."}, "values": {"host_band_gap_in_HSE06_eV": 3.76, "stable_charges": [0, -1], "further_charges_may_be_stable": true, "transition_levels": [{"charges": "0/-1", "rests_on": "the carrier's orbital in the distorted cell without it, which avoids self-interaction", "above_valence_band_eV": 0.74, "below_conduction_band_eV": 3.01, "kind": "hole localised at the defect"}], "formation_energy_with_fermi_level_at_valence_band_top_eV": {"0": 4.52, "-1": 5.26}, "formation_energy_with_fermi_level_in_mid_gap_eV": 3.38, "growth_for_these_energies": {"favours_the_defect": "most", "chemical_potentials_from_elements_at_0_K_eV": {"Er": -8.49, "Ge": -3.25}, "in_equilibrium_with": ["O₂ gas at 1000 K and 1 bar", "solid Er₂Ge₂O₇ (structure by analogy)"]}, "unpaired_electrons_outside_4f_shells": {"0": 1, "-1": 0}, "capture_of_a_carrier": {"charge_before": 0, "captures": "electron", "zero_phonon_line_eV": 3.01, "relaxation_energy_eV": 1.14, "mean_phonon_energy_meV": 61, "huang_rhys_factor": 18.7, "classical_barrier_to_nonradiative_capture_eV": 0.77, "emission_peak_if_radiative_eV": 1.87, "emission_width_at_300_K_eV": 0.68}}, "bader_charges": {"method": "Bader's partition of r²SCAN's density in our DFT code, on VASP's structures and spins, in units of e. They are usually much smaller than formal charges.", "by_the_cell's_charge": {"−1": {"guest": 2.21, "atom_that_it_replaces": 2.61, "nearest_neighbours": [{"element": "O", "count": 6, "mean_charge": -1.34, "in_the_perfect_crystal": -1.3}]}}}, "second_code": {"method": "Our DFT code repeated the stable states in r²SCAN as single points on VASP's structures and spins, with its own PAW files and its own energies of the elements. It then searched each for a lower electronic state, with the spin free and the atoms held. The structures, the band edges, any change in a larger supercell and any hydrogen-like estimate are taken from the first calculation, so those aren't checked. For a localised carrier only the closed shell at its structure was repeated, since its energy is taken from that.", "levels_above_valence_band": {"(0/−1)": {"VASP_eV": 0.74, "dft_eV": 0.73, "difference_as_percent_of_the_gap": -0.2}}, "formation_energy_from_the_elements_in_mid_gap": {"VASP_eV": -2.14, "dft_eV": -1.86, "difference_as_percent": 13.0}, "search_by_charge": {"−1": "It found no state more than 0.05 eV lower."}}}, "HSE06": {"method": {"name": "HSE06 supercell at one k-point, with the atoms relaxed from where r²SCAN left them after a search in PBEsol, and corrected for its size, with r²SCAN's changes of energy in a larger supercell of 234 atoms, with the 4f electrons of Er held in the core, as many as Er³⁺ has", "program": "Our DFT code, after the semilocal runs in VASP 6.6.1, with our own scripts for the search, the relaxations and the size correction", "known_error": "As it's run here, 22 levels of single acceptors were 0.12 eV from measured ones on average, or 29% of their mean depth. It gave no value for 2 more, which may be the harder ones. The tests of the method as it's run here weren't blind: the calculation, and our rules for which values count, were refined after results on those cases had been seen, though nothing was fitted to them. Any level at which the 4f shell of Er gains or loses an electron is missing, and so is any charge that needs one. It usually binds a localised hole less deeply than the study in r²SCAN does."}, "values": {"host_band_gap_eV": 3.78, "stable_charges": [0, -1], "further_charges_may_be_stable": true, "transition_levels": [{"charges": "0/-1", "above_valence_band_eV": 0.31, "below_conduction_band_eV": 3.46}], "capture_of_a_carrier": {"charge_before": 0, "captures": "electron", "zero_phonon_line_eV": 3.46, "relaxation_energy_eV": 1.31, "mean_phonon_energy_meV": 59, "huang_rhys_factor": 22.3, "classical_barrier_to_nonradiative_capture_eV": 0.89, "emission_peak_if_radiative_eV": 2.15, "emission_width_at_300_K_eV": 0.72}}}, "DD-RSH-CAM": {"method": {"name": "DD-RSH-CAM supercell at one k-point, with the atoms relaxed from where r²SCAN left them after a search in PBEsol, and from its own state with a further hole, and corrected for its size, with r²SCAN's changes of energy in a larger supercell of 234 atoms, with the 4f electrons of Er held in the core, as many as Er³⁺ has", "program": "Our DFT code, after the semilocal runs in VASP 6.6.1, with our own scripts for the search, the relaxations and the size correction", "known_error": "As it's run here, 20 levels of single acceptors were 0.53 eV from measured ones on average, or 122% of their mean depth, and mostly too deep. We count that as a miss. It gave no value for 4 more, which may be the harder ones. The tests of the method as it's run here weren't blind: the calculation, and our rules for which values count, were refined after results on those cases had been seen, though nothing was fitted to them. Any level at which the 4f shell of Er gains or loses an electron is missing, and so is any charge that needs one. Localised holes have come out over 1 eV too deep, which for Li in MgO is over 150% of the measured depth."}, "values": {"host_band_gap_eV": 5.19, "stable_charges": [1, 0, -1], "further_charges_may_be_stable": true, "transition_levels": [{"charges": "+1/0", "above_valence_band_eV": 1.29, "below_conduction_band_eV": 3.9}, {"charges": "0/-1", "above_valence_band_eV": 1.49, "below_conduction_band_eV": 3.71}], "capture_of_a_carrier": {"charge_before": 0, "captures": "electron", "zero_phonon_line_eV": 3.71, "relaxation_energy_eV": 1.59, "mean_phonon_energy_meV": 59, "huang_rhys_factor": 26.8, "classical_barrier_to_nonradiative_capture_eV": 0.71, "emission_peak_if_radiative_eV": 2.12, "emission_width_at_300_K_eV": 0.8}}}}, "agreement": "The functionals r²SCAN, HSE06 and DD-RSH-CAM agree that this defect can turn negative (an acceptor level), but not on whether it can also turn positive (a donor level): in r²SCAN and HSE06 it is stable at a charge of 0 and −1; in DD-RSH-CAM at +1, 0 and −1. A level counts here however deep it is, and needn't dope the crystal. Further charges may be stable in each. The one level that can be compared is (0/−1): r²SCAN, HSE06 and DD-RSH-CAM put it 20%, 8% and 29% of the way up their gaps, and differ by 21% of the gap. These results aren't independent: the hybrids start from r²SCAN's structures and spins, from each other's, or from their own with a further hole, and try no other charge, and r²SCAN takes HSE06's band edges. At a charge of +1 their spins differ, with a net moment of 0 μB in r²SCAN, 0 μB in HSE06 and 2 μB in DD-RSH-CAM.", "formation_energy_from_the_elements_in_mid_gap": {"about": "The guest comes from its element at 0 K, and any atom that it replaces returns to its own, so no compound limits their chemical potentials. The Fermi level is in the middle of HSE06's gap, and each method has its own lowest charge there. The elements have r²SCAN's structures and magnetic orders in each method, but for weak moments and moves worth under 0.05 eV, and any change that r²SCAN found in a larger supercell is added in each, unless the notes on HSE06 say otherwise. Unless it's noted otherwise, the r²SCAN and rev-vdW-DF2 values are VASP's, shifted by our DFT code's difference from it on single points in r²SCAN. The HSE06 value comes from the same code and supercells as its levels, with no dispersion forces. The rev-vdW-DF2 value comes from single points in VASP on r²SCAN's structures and spins, at each charge within 0.5 eV of the lowest in r²SCAN. HSE06's and rev-vdW-DF2's formation energies haven't been checked against measurements. The shift of VASP's values is 0.28 eV upwards. The 4f electrons of Er are held in the core, in the metal too, which may move all these values alike by some tenths of an eV.", "r²SCAN": {"program": "VASP, shifted towards our DFT code", "charge": -1, "energy_eV": -1.86}, "HSE06": {"program": "our DFT code", "charge": -1, "energy_eV": -1.83, "by_charge_with_fermi_level_at_valence_band_top_eV": {"0": -0.26, "−1": 0.06}}, "rev-vdW-DF2": {"program": "VASP, shifted towards our DFT code", "charge": -1, "energy_eV": -1.22}, "agreement": {"on_the_sign": "they agree", "spread_eV": 0.64, "spread_as_percent_of_the_mean_size": 39}}, "explaining_quantities": {"about": "These are for the first supercell, and the charges that came out stable, except those whose energy is only an estimate. Each functional relaxes from the last one's structure, and stops once it's predicted to gain under 8 meV more (16 in r²SCAN, after its first step), so distances may be a few hundredths of an Å off its own minimum, or still the last one's. One k-point can split bonds that should be equal, by as much as 6% for a soft centre in a narrow gap, and so a splitting of that size doesn't show a real distortion. A guest's move off its site may be false too. Orbitals are Kohn–Sham ones at the supercell's one k-point, which misses the band edges, and count from that functional's own valence-band top with no correction for the cell's charge, so they aren't transition levels. The nearest atoms needn't all be bonded.", "host_band_edges_on_r²SCAN's_structure_with_the_mean_potentials_aligned": {"r²SCAN": {"valence_band_top_eV": 0.0, "conduction_band_bottom_eV": 2.48}, "HSE06": {"valence_band_top_eV": -0.94, "conduction_band_bottom_eV": 2.82}}, "host_static_permittivity_in_r²SCAN_principal_values": [10.5, 14.3, 14.3], "r²SCAN": {"moments_and_shares": "within VASP's atomic spheres", "nearest_atoms_of_the_replaced_atom_Å": {"O": [1.88, 1.88, 1.88, 1.88, 1.9, 1.9]}, "by_charge": {"0": {"nearest_atoms_Å": {"O": [2.02, 2.05, 2.08, 2.09, 2.17, 2.3]}, "guest_off_its_site_Å": 0.32, "largest_move_of_a_host_atom_Å": 0.37, "percent_of_the_trapped_carrier_on_the_guest": 0}, "-1": {"nearest_atoms_Å": {"O": [2.09, 2.09, 2.11, 2.11, 2.12, 2.12]}, "guest_off_its_site_Å": 0.02, "largest_move_of_a_host_atom_Å": 0.25, "the_cell's_moment_μB": 0, "highest_filled_orbital": {"eV": -0.11, "percent_on_the_guest": 0}, "lowest_empty_orbital": {"eV": 3.64, "percent_on_the_guest": 0}}}}, "HSE06": {"moments_and_shares": "Hirshfeld's and Voronoi's, in our DFT code", "nearest_atoms_of_the_replaced_atom_Å": {"O": [1.88, 1.88, 1.88, 1.88, 1.91, 1.91]}, "by_charge": {"0": {"nearest_atoms_Å": {"O": [2.04, 2.07, 2.11, 2.11, 2.19, 2.3]}, "guest_off_its_site_Å": 0.31, "largest_move_of_a_host_atom_Å": 0.38, "the_cell's_moment_μB": 1, "moment_on_the_guest_μB": 0.01, "highest_filled_orbital": {"eV": -0.17, "percent_on_the_guest": 0}, "lowest_empty_orbital": {"eV": 1.21, "percent_on_the_guest": 0}}, "-1": {"nearest_atoms_Å": {"O": [2.11, 2.11, 2.12, 2.12, 2.13, 2.13]}, "guest_off_its_site_Å": 0.02, "largest_move_of_a_host_atom_Å": 0.27, "the_cell's_moment_μB": 0, "highest_filled_orbital": {"eV": -0.13, "percent_on_the_guest": 0}, "lowest_empty_orbital": {"eV": 4.99, "percent_on_the_guest": 0}}}}, "DD-RSH-CAM": {"moments_and_shares": "Hirshfeld's and Voronoi's, in our DFT code", "nearest_atoms_of_the_replaced_atom_Å": {"O": [1.87, 1.87, 1.87, 1.87, 1.92, 1.92]}, "by_charge": {"+1": {"nearest_atoms_Å": {"O": [2.03, 2.05, 2.12, 2.12, 2.32, 2.32]}, "guest_off_its_site_Å": 0.39, "largest_move_of_a_host_atom_Å": 0.39, "the_cell's_moment_μB": 2, "moment_on_the_guest_μB": 0.02, "highest_filled_orbital": {"eV": -0.22, "percent_on_the_guest": 0}, "lowest_empty_orbital": {"eV": 3.61, "percent_on_the_guest": 1}}, "0": {"nearest_atoms_Å": {"O": [2.03, 2.08, 2.12, 2.12, 2.19, 2.31]}, "guest_off_its_site_Å": 0.29, "largest_move_of_a_host_atom_Å": 0.37, "the_cell's_moment_μB": 1, "moment_on_the_guest_μB": 0.01, "highest_filled_orbital": {"eV": -0.16, "percent_on_the_guest": 0}, "lowest_empty_orbital": {"eV": 3.61, "percent_on_the_guest": 1}}, "-1": {"nearest_atoms_Å": {"O": [2.12, 2.12, 2.13, 2.13, 2.14, 2.14]}, "guest_off_its_site_Å": 0.02, "largest_move_of_a_host_atom_Å": 0.28, "the_cell's_moment_μB": 0, "highest_filled_orbital": {"eV": -0.13, "percent_on_the_guest": 0}, "lowest_empty_orbital": {"eV": 6.51, "percent_on_the_guest": 0}}}}}, "structure": {"host": {"relaxed_in": "r²SCAN", "relaxed_by": "our DFT code", "cell": {"a": 4.412, "c": 2.87}, "sites": [["Ge", "2a", 0, 0, 0], ["O", "4f", 0.3061, 0.3061, 0]], "starting_structure": "a measured one from the Crystallography Open Database"}, "defect_in_r²SCAN": {"supercell_vectors_Å": [[0.0, 8.823, -5.74], [8.823, 0.0, -5.74], [-8.823, 0.0, -5.74]], "the_16_nearest_atoms_from_the_guest_by_charge_Å": {"0": [["O", -0.74, 0.74, -1.73], ["O", -0.72, 0.72, 1.78], ["O", -1.19, -1.71, 0.06], ["O", 1.71, 1.2, 0.06], ["O", 1.1, -1.1, -1.51], ["O", 1.13, -1.13, 1.65], ["Ge", 0.25, -0.25, -2.89], ["O", -2.74, 1.06, 0.04], ["O", -1.06, 2.75, 0.04], ["Ge", 0.19, -0.18, 3.03], ["Ge", -2.02, 2.02, -1.45], ["Ge", -2.01, 2.02, 1.52], ["O", -1.12, -1.61, -2.84], ["O", 1.61, 1.13, -2.84], ["Ge", -2.0, -2.47, -1.4], ["Ge", 2.48, 2.0, -1.4]], "-1": [["O", 1.46, 1.49, 0.0], ["O", -1.49, -1.46, 0.0], ["O", 0.91, -0.92, 1.67], ["O", 0.91, -0.92, -1.67], ["O", -0.94, 0.94, -1.65], ["O", -0.94, 0.94, 1.65], ["Ge", -0.02, 0.02, 2.93], ["Ge", -0.02, 0.02, -2.93], ["O", 3.01, -1.31, 0.0], ["O", 1.31, -3.02, 0.0], ["O", -1.35, 3.05, 0.0], ["O", -3.05, 1.35, 0.0], ["Ge", 2.2, -2.2, 1.47], ["Ge", 2.2, -2.2, -1.47], ["O", 1.35, 1.38, -2.88], ["O", 1.35, 1.38, 2.88]]}}}, "notes": {"on all the methods": ["Charges from +1 to −1 were calculated, in a supercell of 96 atoms whose images lie 10.5 Å apart. There, at one mean-value k-point, away from Γ, VASP relaxed 17 defect structures with PBEsol, and then, with r²SCAN, the best at each charge that the defect held. A relaxation stops, often at its first step in the second functional, once it is predicted to gain under 4 meV more in the first or 8 meV in the second (16 after its first step), and that gain is counted. One that runs out of steps may have up to 50 meV left. The size correction (after Kumagai and Oba) uses a static permittivity of 10.5 to 14.3 by axis. Of the structures in PBEsol, 4 began from random distortions, at a charge of −1. Where PBEsol left other forms near the best there, the lowest few were relaxed in r²SCAN too. Last, one in PBEsol began from the best structure of a nearby charge. That stage found no clearly lower state that is counted.", "The 4f electrons of Er are held in the core, so any band edge, level or trapping that they would bring is left out.", "Only the nearest neighbours are listed, so longer bonds may be left out.", "Every value leaves out spin–orbit coupling, which in r²SCAN hardly changes the host's gap.", "The host was relaxed with its symmetry kept. On a coarser k-mesh that both codes took, VASP's gap with the supercell's PAW files differs from our DFT code's in HSE06 by −0.042 eV (−1.1%), and in DD-RSH-CAM by −0.134 eV (−2.6%). The conduction-band bottom is set by our DFT code's gap, so depths below it from VASP's cells would change by as much against VASP's own.", "DD-RSH-CAM's share of exact exchange comes from the electronic permittivity in r²SCAN, and wasn't made self-consistent. Fitted to the screening in the random-phase approximation on r²SCAN's bands, its inverse range is 1.53 Å⁻¹.", "The search can still miss a lower structure. In 91 settled defects of a random sample, twelve further random starting structures at each charge that they held lowered the least energy at some Fermi level by over 0.1 eV in 11, in r²SCAN's first supercell. The median of those falls was 0.4 eV (17% of the gap), and the largest 1.9 eV. Counting unstable charges too, 27 of 424 states fell by over 0.1 eV. This record's values include no such further random structures.", "To scale any error here, 0.1 eV is 2.7% of this crystal's gap in HSE06. The tests and other runs of ours that the methods' notes cite mostly used earlier builds of the programs."], "on r²SCAN": ["Aligned by the mean electrostatic potential, HSE06's valence-band top lies 0.94 eV below r²SCAN's, and its conduction-band bottom 0.34 eV above r²SCAN's, whose gap is 2.48 eV with the supercell's settings. Unless it is said below, a deep level stays put while those edges move, so its depth changes by that edge's shift.", "With r²SCAN, VASP also relaxed the states that are stable or nearly so in a larger supercell, of 234 atoms whose images lie 13.5 Å apart, and corrected them likewise. That changed their energies by −0.18 eV at 0 with the hole trapped and −0.15 eV at −1. The results include those changes, while the structures and the relaxation that follows a capture are the first cell's. Any other charge takes the change of the nearest one that was repeated without a trapped carrier. Counting from the valence-band top, the first cell alone gave (0/−1) at 0.72 eV. A still larger cell might move the formation energy by up to as much again, either way.", "At the level (0/−1) the hole is localised on a single O (one with 1 Er and 2 Ge neighbours). Its energy is taken from the orbital that it empties, in the distorted cell with that orbital filled, since r²SCAN would spread it out, and moves with the valence-band top from r²SCAN to HSE06. It isn't known whether the defect can turn positive, since no starting structure put a second hole into the first one's distortion.", "At a charge of −1, it has 6 O at 2.09 to 2.12 Å, where Ge had 6 O at 1.88 to 1.91 Å. At a charge of 0 the defect has the localised hole. 74% of its orbital is on one O. The O's 2 bonds to Ge, of 1.83 Å, lengthen by 0.10 Å, and its bond to Er, of 2.11 Å, lengthens by 0.19 Å.", "At a charge of 0 the defect can capture an electron from the conduction-band bottom, which frees 3.01 eV. The atoms then move, by 4.7 amu^½ Å in mass-weighted distance, and give 1.14 eV to phonons, so the emission peaks at 1.87 eV. Of that relaxation, 0.34 eV is the correction for the cell's size, mostly for the ions' polarisation beyond it. The motion and its forces are only those within the cell. By the forces that set off that motion, the phonons' mean energy is 61 meV, and so the Huang–Rhys factor is 19. That makes the band 0.62 eV wide at half its height in the cold, and 0.68 eV at 300 K. The two states' parabolas cross 0.77 eV up, which is the classical barrier to capture without light. Any error in HSE06's gap passes into these energies. Stiff modes rule the phonons' mean energy, so the Huang–Rhys factor is a lower bound. This isn't the light of a transition within Er's own d or f shells, which wasn't calculated. In our tests of an earlier version of this method in GaN, emission peaks were 0.15 to 0.9 eV too low, or 4 to 26% of its gap.", "With the Fermi level at the valence-band top, the formation energy is 5.68 eV at a charge of +1. By these runs that charge is never stable, and in a larger cell the defect may not keep it.", "O₂ is taken as no richer than at 1000 K and 1 bar, and all else is at 0 K.", "HSE06 often makes so wide a gap too narrow, by a few tenths of an eV or, in the widest, by over 2 eV, so levels may lie further from one edge or both than is given, and one just inside the true gap may be missed. The edges' error also passes into the formation energies of charged states, and of those with a shallow or localised carrier.", "The chemical potentials rest on energies at 0 K in r²SCAN, by our DFT code, of the elements, the host and any competing phases, each relaxed within its symmetry and searched for lower magnetic states in small cells. Those phases were picked from lists of known and predicted crystals by earlier calculations and learned potentials' estimates, so one may have been missed. Unmeasured cells that seem to be only the host with a little of the guest weren't counted.", "In our DFT code's runs too the 4f electrons of Er were held in the core, which can put a potential that is counted from the metal some tenths of an eV off."], "on HSE06": ["Our DFT code then relaxed the perfect cell and three of the defect's structures in HSE06, on the same lattice. The perfect cell's atoms moved by up to 0.01 Å, which gained 0.04 eV, and the defect's structures were given the same moves beforehand. The valence-band top and the gap of 3.78 eV are HSE06's by our DFT code for the crystal's own cell, whose atoms were relaxed likewise, but on a k-mesh and with its symmetry kept. That widened the gap by 0.02 eV.", "At each structure's end our DFT code searched for a lower electronic state, with the net spin free. The atoms were held in that search, so it can miss a state that is lower only once they have moved. For the states that count it found none more than 0.03 eV lower.", "With r²SCAN, VASP also relaxed the states that are stable or nearly so in a larger supercell, of 234 atoms whose images lie 13.5 Å apart, and corrected them likewise. That changed their energies by −0.18 eV at 0 and −0.15 eV at −1. HSE06 wasn't run in that cell, and its energies at those charges are given the same changes. Any other charge takes the change of the nearest one that was repeated without a trapped carrier. Where its own hole is spread and not trapped, that state takes the change of the one without it.", "As the Fermi level rises through the gap, the defect's charge goes from 0 to −1. (0/−1) lies 0.31 eV above the valence-band top and 3.46 eV below the conduction-band bottom. No positive state was found to be stable in the gap (but no starting structure put a second hole into the first one's distortion).", "Counting from the valence-band top, the study from r²SCAN's energies, in HSE06's gap of 3.76 eV on r²SCAN's structure, has (0/−1) at 0.74 eV. That study's energy at a charge of 0 isn't plain r²SCAN's, whose self-interaction tends to spread a carrier. The trapped hole's energy is taken from its orbital, as calculated in the same structure without that carrier.", "At a charge of −1, it has 6 O at 2.12 Å, where Ge had 6 O at 1.87 to 1.92 Å. At a charge of 0, with one unpaired electron and 75% of the atoms' spin on one O, it has 6 O at 2.04 to 2.30 Å, where Ge had 6 O at 1.87 to 1.92 Å, and lies 0.3 Å off the site.", "At a charge of +1 it can rearrange, but the best such structure that was found misses being stable by 0.56 eV where it comes nearest: it has 6 O at 2.01 to 2.30 Å, where Ge had 6 O at 1.87 to 1.92 Å, and lies 0.6 Å off the site, and one O atom has moved 0.9 Å off its site, and two O have formed a bond of 1.46 Å.", "The defect's own relaxation in HSE06 gained 0.11 eV at +1, 0.07 eV at 0 and 0.03 eV at −1. With self-interaction taken out, the study in r²SCAN traps a hole 0.74 eV from the valence-band top, at a charge of 0. Methods can differ by half an eV or more on such a carrier, even on one structure.", "At a charge of 0 the defect can capture an electron from the conduction-band bottom, which frees 3.46 eV. The atoms then move, by 4.6 amu^½ Å in mass-weighted distance, and give 1.31 eV to phonons, so the emission peaks at 2.15 eV. Of that relaxation, 0.35 eV is the correction for the cell's size, mostly for the ions' polarisation beyond it. The motion and its forces are only those within the cell. By the forces that set off that motion, the phonons' mean energy is 59 meV, and so the Huang–Rhys factor is 22. That makes the band 0.65 eV wide at half its height in the cold, and 0.72 eV at 300 K. The two states' parabolas cross 0.89 eV up, which is the classical barrier to capture without light. Any error in HSE06's gap passes into these energies. Stiff modes rule the phonons' mean energy, so the Huang–Rhys factor is a lower bound. This isn't the light of a transition within Er's own d or f shells, which wasn't calculated. This hybrid's light, as it's calculated here, wasn't checked against measurement.", "HSE06 often makes so wide a gap too narrow, by a few tenths of an eV or, in the widest, by over 2 eV, so levels may lie further from one edge or both than is given, and one just inside the true gap may be missed.", "The search can miss holes that are trapped on separate anions, and the hybrid was given a further start for them only where its notes say so, on one choice of atoms. So a state with several holes may lie lower than any here, by some tenths of an eV or more, which would move or add levels on the valence band's side."], "on DD-RSH-CAM": ["Our DFT code then relaxed the perfect cell and four of the defect's structures in DD-RSH-CAM, on the same lattice. The perfect cell's atoms moved by up to 0.01 Å, which gained 0.12 eV, and the defect's structures were given the same moves beforehand. The valence-band top and the gap of 5.19 eV are DD-RSH-CAM's by our DFT code for the crystal's own cell, whose atoms were relaxed likewise, but on a k-mesh and with its symmetry kept. That widened the gap by 0.04 eV. DD-RSH-CAM's share of exact exchange falls from 100% at short range to 25% at long range, which is the inverse of the crystal's electronic permittivity, and is half way between at 0.3 Å.", "At each structure's end our DFT code searched for a lower electronic state, with the net spin free. The atoms were held in that search, so it can miss a state that is lower only once they have moved. For the states that count it found none more than 0.03 eV lower.", "At a charge of +1 the defect was also relaxed from this hybrid's state at a charge of 0, with a further hole put on another O nearby, which gave the state that counts, whose gain on relaxing is from there. It takes the larger supercell's change at 0, whatever is said of its own charge.", "With r²SCAN, VASP also relaxed the states that are stable or nearly so in a larger supercell, of 234 atoms whose images lie 13.5 Å apart, and corrected them likewise. That changed their energies by −0.18 eV at 0 and −0.15 eV at −1. DD-RSH-CAM wasn't run in that cell, and its energies at those charges are given the same changes. Any other charge takes the change of the nearest one that was repeated without a trapped carrier. Where its own hole is spread and not trapped, that state takes the change of the one without it.", "As the Fermi level rises through the gap, the defect's charge goes from +1 to 0, then −1. (+1/0) lies 1.29 eV above the valence-band top and 3.90 eV below the conduction-band bottom. (0/−1) lies 1.49 eV above the valence-band top and 3.71 eV below the conduction-band bottom.", "Counting from the valence-band top, the study from r²SCAN's energies, in HSE06's gap of 3.8 eV, has (0/−1) at 0.74 eV. That puts (0/−1) 3.01 eV below HSE06's conduction-band bottom. That study's energy at a charge of 0 isn't plain r²SCAN's, whose self-interaction tends to spread a carrier. The trapped hole's energy is taken from its orbital, as calculated in the same structure without that carrier.", "At a charge of −1, it has 6 O at 2.13 Å, where Ge had 6 O at 1.87 to 1.92 Å. At a charge of 0, with one unpaired electron and 85% of the atoms' spin on one O, it has 6 O at 2.03 to 2.31 Å, where Ge had 6 O at 1.87 to 1.92 Å, and lies 0.3 Å off the site. At a charge of +1, with two unpaired electrons and 85% of the atoms' spin on two O, it has 6 O at 2.03 to 2.32 Å, where Ge had 6 O at 1.87 to 1.92 Å, and lies 0.4 Å off the site.", "The defect's own relaxation in DD-RSH-CAM gained 0.90 eV at +1, 0.17 eV at 0 and 0.08 eV at −1. With self-interaction taken out, the study in r²SCAN traps a hole 0.74 eV from the valence-band top, at a charge of 0. Methods can differ by half an eV or more on such a carrier, even on one structure.", "At a charge of 0 the defect can capture an electron from the conduction-band bottom, which frees 3.71 eV. The atoms then move, by 4.5 amu^½ Å in mass-weighted distance, and give 1.59 eV to phonons, so the emission peaks at 2.12 eV. Of that relaxation, 0.37 eV is the correction for the cell's size, mostly for the ions' polarisation beyond it. The motion and its forces are only those within the cell. By the forces that set off that motion, the phonons' mean energy is 59 meV, and so the Huang–Rhys factor is 27. That makes the band 0.72 eV wide at half its height in the cold, and 0.80 eV at 300 K. The two states' parabolas cross 0.71 eV up, which is the classical barrier to capture without light. Any error in DD-RSH-CAM's gap passes into these energies. Stiff modes rule the phonons' mean energy, so the Huang–Rhys factor is a lower bound. This isn't the light of a transition within Er's own d or f shells, which wasn't calculated. This hybrid's light, as it's calculated here, wasn't checked against measurement.", "The charge 0 is stable by only 0.10 eV, which is within this method's error, so it may not be stable at all. In our tests on oxides of Zn, Cd or main-group metals, DD-RSH-CAM's gap was usually wider than the measured one, in nine of them by 0.7 eV on average. So this gap may be too wide, and levels may lie nearer one edge or both than is given.", "The search can miss holes that are trapped on separate anions, and the hybrid was given a further start for them only where its notes say so, on one choice of atoms. So a state with several holes may lie lower than any here, by some tenths of an eV or more, which would move or add levels on the valence band's side.", "A further hole began with its spin parallel to the others. "]}, "run_times": ["HSE06 single point, with a search for lower states, in our DFT code, 2 runs (96 atoms): 187 to 311 s each on 8 vCPUs (AMD EPYC).", "HSE06 relaxation, with a search for lower states, in our DFT code, 4 runs (96 atoms): 208 to 1,791 s each on 8 vCPUs (AMD EPYC, Intel Xeon).", "HSE06 band edges of the host in our DFT code (6 atoms): 5 s on 16 vCPUs (AMD EPYC).", "HSE06 relaxation of the host's own cell in our DFT code (6 atoms): 18 s on 8 vCPUs (AMD EPYC).", "HSE06 band edges of the host in our DFT code (6 atoms): 11 s on 8 vCPUs (AMD EPYC).", "DD-RSH-CAM single point, with a search for lower states, in our DFT code, 2 runs (96 atoms): 320 to 430 s each on 8 vCPUs (AMD EPYC).", "DD-RSH-CAM relaxation, with a search for lower states, in our DFT code, 5 runs (96 atoms): 293 to 5,550 s each on 8 vCPUs (AMD EPYC, Intel Xeon).", "DD-RSH-CAM band edges of the host in our DFT code (6 atoms): 8 s on 16 vCPUs (AMD EPYC).", "DD-RSH-CAM relaxation of the host's own cell in our DFT code (6 atoms): 23 s on 8 vCPUs (AMD EPYC).", "DD-RSH-CAM band edges of the host in our DFT code (6 atoms): 26 s on 8 vCPUs (AMD EPYC).", "HSE06 single point of a reference in our DFT code, 2 runs (2 atoms): 20 to 30 s each on 8 vCPUs (AMD EPYC).", "r²SCAN single point, with a search for lower states, in our DFT code, 3 runs (96 atoms): 47 to 74 s each on 8 vCPUs (AMD EPYC, Intel Xeon).", "r²SCAN single point of a reference in our DFT code, 2 runs (2 atoms): 4 to 5 s each on 8 vCPUs (AMD EPYC)."]}